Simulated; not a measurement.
{"material": "amorphous Si₈₆B₇Zr₇ oxynitride with 74% N", "family": "silicate glasses and oxynitrides", "design": {"base": "Si", "second": "B", "second_percent": 7, "third": "Zr", "third_percent": 7, "fourth": null, "fourth_percent": 0, "nitrogen": 74}, "nominal_atomic_percent": {"B": 2.88, "N": 43.6, "O": 15.32, "Si": 35.33, "Zr": 2.88}, "method": "The learned potential PET-MAD-S 1.6 cooled 6 melts of about 101 atoms (starting temperature 3900 to 4400 K) at 110 to 120 K/ps, with its pressure corrected to DFT's, to 45% of their starting temperature, and then to 300 K in a few ps. r²SCAN+rVV10 then relaxed each glass's atoms and volume at 0 K. Springs kept the hot anions from pairing. So fast a quench leaves more disorder than a real glass has, and the composition may really crystallise or unmix. VASP then calculated the cells in r²SCAN+rVV10 at one k-point, without spin. A cell counts as relaxed if no force is over 0.15 eV/Å. A learned potential proposes how the ions follow a strain or a field, and directions in which it slides are pinned. That can leave one cell's modulus a fifth too high. The moduli are Voigt's averages, an upper bound. Neighbours are counted within 1.32 times the cation's usual distance to its three nearest anions, and their means are over the cations. The mean bond length averages each kind of bond's median. The formation energy is from the elements' crystals and molecules, whose runs had their own cutoff and k-meshes, with no correction. The electrons' responses are plain r²SCAN's. The spectrum is of independent electrons on a finer mesh, with the empty bands raised by HSE06's shift. Tauc's line is fitted where α is 30,000 to 200,000 per cm, and no gap is given where it ends well below the cells' lowest transitions. The index is at 633 nm, from ε∞ in a finite field, with that spectrum's dispersion.", "check_against_measurements": {"summary": "Against measurements on dense films and bulk glasses of oxides and oxynitrides, this method's mean error, and its root-mean-square error in a change, were: density 1% low and 5% (45 cases); Young's modulus 18% low and 21% (29 cases); index 1% high and 3% (34 cases); dielectric constant κ 3% low and 37% (76 cases); Tauc gap 13% low and 23% (31 cases, and 1 with no value). Over amorphous materials of all sorts, they were 1% high and 2% for 50 bond lengths, and 1% high and 13% for 53 coordination numbers. No formation energy or thermal conductivity was compared.", "properties": {"density": {"bar": "met", "least_change_taken_as_resolved": "12%"}, "Young's modulus": {"bar": "missed, with an error in a change of 21% (23% among films), against a bar of 11% and 64% for predicting no change", "least_change_taken_as_resolved": "26%"}, "refractive index": {"bar": "missed, with an error in a change of 4.1% among films, against a bar of 3.5% and 19% for predicting no change", "least_change_taken_as_resolved": "7%"}, "dielectric constant κ": {"bar": "missed, with an error in a change of 37% (45% among films), against a bar of 15% and 90% for predicting no change", "least_change_taken_as_resolved": "45%"}, "Tauc gap": {"bar": "missed, with an error in a change of 23%, against a bar of 9% and 39% for predicting no change", "least_change_taken_as_resolved": "26%"}, "mean bond length": {"bar": "missed, with an error in a change of 2.7% among films, against a bar of 2% and 22% for predicting no change", "least_change_taken_as_resolved": "4%"}, "mean coordination number": {"bar": "missed, with an error in a change of 13% (15% among films), against a bar of 10% and 69% for predicting no change", "least_change_taken_as_resolved": "17%"}}}, "density_g_per_cm3": {"mean": 3.088, "standard_error": 0.031, "cells": 6}, "youngs_modulus_gpa": {"mean": 193.488, "standard_error": 7.652, "cells": 6}, "refractive_index": {"mean": 1.966, "standard_error": 0.009, "cells": 4}, "static_dielectric_constant": {"mean": 8.39, "standard_error": 0.091, "cells": 4}, "tauc_gap_ev": {"mean": 3.681, "standard_error": 0.151, "cells": 4}, "mean_coordination": {"mean": 4.073, "standard_error": 0.021, "cells": 6}, "mean_bond_length_angstrom": {"mean": 1.75, "standard_error": 0.004, "cells": 6}, "formation_energy_ev_per_atom": {"mean": -1.508, "standard_error": 0.01, "cells": 6}, "reuss_lower_bound_on_youngs_modulus_gpa": 184.405, "neighbours": {"B": {"N": {"number": 2.529, "median_distance_angstrom": 1.453}, "O": {"number": 0.529, "median_distance_angstrom": 1.4}}, "N": {"B": {"number": 0.163, "median_distance_angstrom": 1.453}, "Si": {"number": 2.601, "median_distance_angstrom": 1.738}, "Zr": {"number": 0.3, "median_distance_angstrom": 2.18}}, "O": {"B": {"number": 0.097, "median_distance_angstrom": 1.4}, "Si": {"number": 1.86, "median_distance_angstrom": 1.639}, "Zr": {"number": 0.237, "median_distance_angstrom": 2.177}}, "Si": {"N": {"number": 3.211, "median_distance_angstrom": 1.738}, "O": {"number": 0.812, "median_distance_angstrom": 1.639}}, "Zr": {"N": {"number": 4.389, "median_distance_angstrom": 2.18}, "O": {"number": 1.222, "median_distance_angstrom": 2.177}}}, "spectrum": {"note": "Near and below the gap it includes the defect states that so fast a quench leaves.", "photon_energy_ev": [2.7, 3.2, 3.7, 4.2, 4.7, 5.2, 5.7, 6.2, 6.7], "epsilon_2": [0.0, 0.0, 0.008, 0.11, 0.355, 0.722, 1.102, 1.352, 1.665]}, "notes_on_the_results": {"remarks": ["HSE06's highest filled and lowest empty levels at Γ, which may be a defect's, lie 4.02, 3.85, 3.89, 3.57 eV apart in the cells. It puts the six levels on each side of the gap 0.98 eV further apart, on average, than r²SCAN does.", "Tauc's line is fitted to the cells' mean r²SCAN spectrum of independent electrons, raised by that much, where α is 30,000 to 200,000 cm⁻¹. α first reaches 10,000 cm⁻¹ at 4.20 eV and 100,000 cm⁻¹ at 5.40 eV.", "The cells' own indices are 1.989, 1.951, 1.971, 1.953, and those cells' mean density is 3.064 g/cm³."]}, "run_times": ["melt and quench on the learned potential PET-MAD-S 1.6 (with VASP's single points, to correct its pressure), 6 runs (100 to 102 atoms): 6,770 to 7,861 s each on 4 vCPUs (AMD EPYC).", "r²SCAN+rVV10 relaxation in VASP, 6 runs (100 to 102 atoms): 237 to 538 s each on 16 vCPUs (AMD EPYC).", "r²SCAN response to a field in VASP, 4 runs (100 to 102 atoms): 1,034 to 1,569 s each on 16 vCPUs (AMD EPYC).", "r²SCAN+rVV10 force constants in VASP, 4 runs (100 to 102 atoms): 300 to 538 s each on 16 vCPUs (AMD EPYC, Intel Xeon).", "r²SCAN+rVV10 elastic constants in VASP, 6 runs (100 to 102 atoms): 491 to 1,056 s each on 16 vCPUs (AMD EPYC, Intel Xeon).", "HSE06 levels in VASP, 4 runs (100 to 102 atoms): 127 to 248 s each on 16 vCPUs (AMD EPYC).", "r²SCAN optical spectrum in VASP, 4 runs (100 to 102 atoms): 533 to 943 s each on 16 vCPUs (AMD EPYC)."]}